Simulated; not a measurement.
{"what": "The passage of one Li atom through monolayer 1H-MoS₂ with O in place of both S atoms of one column.", "series": ["Metals through monolayer 1H-MoS₂ with O in place of both S atoms of one column (the metal changes)", "Li through openings in monolayer 1H-MoS₂ (the opening changes)"], "method": "Plane-wave PAW DFT in our DFT code, with a smooth cutoff about 540 eV, Gaussian smearing of 0.01 eV, a dipole correction and a search for lower electronic states at each minimum and top. Structures, and every value that names no other method, are from r²SCAN+rVV10 on Γ alone, at its own lattice constant. The values of HSE06+rVV10, rev-vdW-DF2, RPBE are single points at those structures, and not their own minima or saddles. HSE06's rVV10 has our DFT code's own fitted damping. RPBE has no dispersion. Each value under energies includes the change that r²SCAN+rVV10 gave on a Γ-centred 3×3 k-mesh. The periodic cell is neutral, with one guest, and the sheet free-standing, with no substrate, metal film or field. Energies are static, with no zero-point or thermal terms, and with collinear spin and no spin–orbit coupling.", "search": "The learned potential PET-MAD-S 1.6 proposed the structures: it dropped the atom on up to ten spots of each face (or of one, where they're alike) and put it at 16 random places in the sheet, all within 2.4 Å of the defect's middle, and relaxed 11 ways through, of which 2 had their minima relaxed in DFT. The minima and tops given here were then relaxed in r²SCAN+rVV10, with every atom free and the cell fixed, the tops by a climbing elastic band. The atom was also dropped into the widest channel in r²SCAN+rVV10 itself. The path is the lowest over all those hops, which may be joined through copies by symmetry. Hops that looked far lower than the highest weren't climbed. No path was tried on which the atom stays behind in place of one of the sheet's, so a lower route may exist. The landings and the path were chosen on the coarser k-mesh. In choosing the deepest minimum, one more within 0.15 eV of the lowest was also compared on the finer one.", "lab_check": "The barriers are unchecked, as we found no measured one for a metal's passage through a known opening. Against related measurements, mostly on supported sheets or bulk crystals, r²SCAN+rVV10 missed two of our marks. Taking a top under the free atom's energy plus 0.3 eV as passable, it gave 4 of 5 reported outcomes (3 of them inferred with DFT's help), but not the only one that was blocked, Au at bilayer silica. For K on graphene it gave a binding 46% (0.46 eV) stronger, and a height just over 7% lower, than those on graphite, against marks of 25% and 7%. It met our marks on 6 bond lengths in graphene's holes (1.2% off on average; 4 are EXAFS fits of N-doped carbon powders) and on adatoms' sites and magnetism (5 of 6 right, but not Co's site).", "known_errors": "The search can miss a lower path or minimum. A second one, with other random starts and twice the effort, moved 5 of 58 random cases' barriers by over 0.1 eV: one down by 0.4 eV (53%), and four up by 8 to 14%. Another learned potential led DFT to a barrier over 0.1 eV lower in 2 of 27 (by 4 to 5%), and to such a deeper minimum in 1 of 28 (by 7% of its binding). Cells about twice as large moved 10 barriers by 0.05 eV on average (1.5% of their mean, but 45% of the smallest), and their binding energies by up to 7%, though the cases that depend most on the k-mesh weren't among them. In 4 cases VASP, on the same structures, differed by up to 0.02 eV in the barrier (at most 8%) and up to 0.13 eV in the binding energy (29% of that one).", "definitions": "A minimum counts if the guest has pulled none of the sheet's atoms from its place and lies within 3.2 Å of the defect's axis, or else only where no other was found. A landing is the lowest such one that an atom dropped from that side relaxed into, which can lie within the sheet, or at which the proposed paths stopped at over 2.1 Å from the middle on that side, if the way from there has the same top. A barrier is the path's top over that landing, so it leaves out the energy to get away again afterwards. The binding energy is the free atom's and the empty sheet's, less that of the deepest minimum that counts, which needn't lie on the path. A height is over the sheet's middle plane, as that lies about the atom. The solid metal is bcc Li.", "empty_sheet": {"cell": "Mo27S52O2", "unstrained_lattice_constant_A": 3.172, "faces_are_alike": true, "widest_straight_channel_radius_to_the_nuclei_A": 1.77, "cell_moment_muB": {"r²SCAN+rVV10": 0.0, "HSE06+rVV10": 0.0, "rev-vdW-DF2": 0.0, "RPBE": 0.0}, "highest_filled_and_lowest_empty_level_from_the_upper_vacuum_eV": {"r²SCAN+rVV10": [-6.11, -4.48], "HSE06+rVV10": [-6.43, -4.36]}, "about": "This is the lowest form that was found from starts near the plain cut. One whose atoms have hopped to other sites could be lower.", "largest_move_as_the_opening_relaxed_A": 0.16}, "free_atom_moment_muB": {"r²SCAN+rVV10": 1.0, "HSE06+rVV10": 1.0, "rev-vdW-DF2": 1.0, "RPBE": 1.0}, "outcome": "In r²SCAN+rVV10 the cell's moment is 1 μB at the upper landing and 3 at the top, so the barrier assumes that the spin changes freely on the way.", "energies": {"barrier_from_above_eV": {"r²SCAN+rVV10": 5.42, "HSE06+rVV10": 5.12, "rev-vdW-DF2": 5.54, "RPBE": 5.41}, "binding_energy_eV": {"r²SCAN+rVV10": 2.37, "HSE06+rVV10": 2.41, "rev-vdW-DF2": 2.18, "RPBE": 1.82}, "top_over_the_free_atom_eV": {"r²SCAN+rVV10": 3.04, "HSE06+rVV10": 2.71, "rev-vdW-DF2": 3.36, "RPBE": 3.58}, "deepest_minimum_over_the_solid_metal_eV": {"r²SCAN+rVV10": -0.75}, "top_over_the_solid_metal_eV": {"r²SCAN+rVV10": 4.67}, "deepest_minimum_over_an_adatom_on_the_perfect_sheet_eV": {"r²SCAN+rVV10": -0.47, "HSE06+rVV10": -0.48, "rev-vdW-DF2": -0.45, "RPBE": -0.41}, "top_over_an_adatom_on_the_perfect_sheet_eV": {"r²SCAN+rVV10": 4.95, "HSE06+rVV10": 4.64, "rev-vdW-DF2": 5.09, "RPBE": 4.99}}, "agreement": {"barrier_from_above": "The 4 functionals span 0.42 eV (8% of r²SCAN+rVV10's value), and agree on the sign.", "binding_energy": "The 4 functionals span 0.59 eV (25% of r²SCAN+rVV10's value), and agree on the sign.", "top_over_the_free_atom": "The 4 functionals span 0.87 eV (29% of r²SCAN+rVV10's value), and agree on the sign."}, "rates": {"about": "log₁₀ of the passages a second of an atom at the upper landing, by Arrhenius's law with an assumed, and not calculated, attempt frequency of 10¹³ per second. It leaves out getting away on the far side, and the atom's leaving by easier ways.", "at_100_C": {"r²SCAN+rVV10": -60.2, "HSE06+rVV10": -56.2, "rev-vdW-DF2": -61.8, "RPBE": -60.1, "spread_in_decades": 5.7}, "at_400_C": {"r²SCAN+rVV10": -27.6, "HSE06+rVV10": -25.3, "rev-vdW-DF2": -28.5, "RPBE": -27.5, "spread_in_decades": 3.1}}, "landing_from_above": {"height_A": 2.72, "nearest_neighbours_A": {"O": [1.84], "Mo": [2.83]}, "guest_hirshfeld_moment_muB": 0.0, "guest_bader_charge_e": 0.92, "largest_move_of_a_sheet_atom_A": 0.04, "cell_moment_muB": {"r²SCAN+rVV10": 1.0, "HSE06+rVV10": 1.0, "rev-vdW-DF2": 1.0, "RPBE": 1.0}, "about_the_moments": "On the finer k-mesh r²SCAN+rVV10 gives the cell 0.56 μB, so these moments, and the splitting of any levels, come partly from the coarser one.", "highest_filled_and_lowest_empty_level_from_the_upper_vacuum_eV": {"r²SCAN+rVV10": [-4.14, -4.05], "HSE06+rVV10": [-4.27, -3.95]}}, "top_of_the_path": {"height_A": -0.0, "nearest_neighbours_A": {"O": [2.04, 2.04], "Mo": [2.09, 2.09, 2.19], "S": [2.35, 2.35, 2.35, 2.35]}, "guest_hirshfeld_moment_muB": 0.07, "guest_bader_charge_e": 0.81, "largest_move_of_a_sheet_atom_A": 0.37, "cell_moment_muB": {"r²SCAN+rVV10": 3.0, "HSE06+rVV10": 3.0, "rev-vdW-DF2": 1.0, "RPBE": 1.0}, "about_the_moments": "On the finer k-mesh r²SCAN+rVV10 gives the cell 1.0 μB, so these moments, and the splitting of any levels, come partly from the coarser one.", "highest_filled_and_lowest_empty_level_from_the_upper_vacuum_eV": {"r²SCAN+rVV10": [-6.03, -5.08], "HSE06+rVV10": [-6.46, -4.85]}, "energy_of_bending_the_sheet_alone_eV": 3.42}, "path": {"about": "From above to below, in r²SCAN+rVV10, without the finer mesh. Energies count from the landing from above, and the images' include the smearing's entropy.", "steps": [{"minimum_eV": 0.0, "height_A": 2.72, "nearest_neighbours_A": {"O": [1.84], "Mo": [2.83]}}, {"hop": "not climbed, as it looked far lower than the highest"}, {"minimum_eV": 0.03, "height_A": 2.71, "nearest_neighbours_A": {"O": [1.82]}}, {"hop": "climbed", "top_eV": 5.51, "images_height_A": [2.71, 2.21, 1.54, 0.81, -0.0, -0.81, -1.53, -2.21, -2.71], "images_eV": [0.03, 0.5, 2.23, 4.53, 5.51, 4.54, 2.25, 0.51, 0.03], "images_cell_moment_muB": [1.0, 1.0, 1.0, 1.0, 1.0, 1.0, 1.0, 1.0, 1.0]}, {"minimum_eV": 0.03, "height_A": -2.71, "nearest_neighbours_A": {"O": [1.82]}}, {"hop": "not climbed, as it looked far lower than the highest"}, {"minimum_eV": 0.0, "height_A": -2.72, "nearest_neighbours_A": {"O": [1.84], "Mo": [2.83]}}], "crosses_this_far_from_the_axis_A": 1.7}, "structures": {"about": "Cartesian positions in Å, from r²SCAN+rVV10, of the guest and of 24 of the sheet's atoms about its way.", "cell": [[14.276, 8.242, 0.0], [-14.276, 8.242, 0.0], [0.0, 0.0, 17.0]], "empty": ["Mo 3.14 -1.81 0.00", "Mo 1.46 0.84 0.00", "S 3.10 0.01 1.55", "S 3.10 0.01 -1.55", "Mo -1.46 0.84 0.00", "O 0.00 0.00 1.17", "O 0.00 0.00 -1.17", "Mo -3.16 3.63 0.00", "S -1.56 2.68 1.55", "S -1.56 2.68 -1.55", "Mo 0.00 3.63 0.00", "S 1.56 2.68 1.55", "S 1.56 2.68 -1.55", "S 0.00 5.47 1.56", "S 0.00 5.47 -1.56", "Mo 3.16 3.63 0.00", "Mo -3.14 -1.81 0.00", "S -1.54 -2.69 1.55", "S -1.54 -2.69 -1.55", "Mo 0.00 -1.69 0.00", "S 1.54 -2.69 1.55", "S 1.54 -2.69 -1.55", "S -3.10 0.01 1.55", "S -3.10 0.01 -1.55"], "landing_from_above": ["Li -0.91 0.53 2.73", "Mo 3.14 -1.82 0.00", "Mo 1.48 0.85 0.00", "S 3.11 0.02 1.55", "S 3.11 0.02 -1.55", "Mo -1.47 0.85 -0.03", "O -0.01 0.00 1.21", "O 0.01 -0.01 -1.14", "Mo -3.17 3.64 0.01", "S -1.56 2.69 1.54", "S -1.57 2.69 -1.55", "Mo 0.01 3.63 -0.01", "S 1.57 2.69 1.55", "S 1.57 2.68 -1.55", "S 0.00 5.47 1.55", "S 0.00 5.47 -1.56", "Mo 3.16 3.63 0.00", "Mo -3.14 -1.83 -0.01", "S -1.54 -2.70 1.55", "S -1.53 -2.70 -1.55", "Mo 0.00 -1.71 0.00", "S 1.54 -2.70 1.55", "S 1.54 -2.70 -1.55", "S -3.11 0.00 1.54", "S -3.12 0.01 -1.55"], "top_of_the_path": ["Li 0.00 1.75 0.00", "Mo 3.22 -1.85 0.00", "Mo 1.77 0.65 0.00", "S 3.28 -0.07 1.62", "S 3.28 -0.07 -1.62", "Mo -1.77 0.65 0.00", "O 0.00 0.05 1.14", "O 0.00 0.05 -1.14", "Mo -3.18 3.64 0.00", "S -1.56 2.66 1.49", "S -1.56 2.66 -1.49", "Mo 0.00 3.94 0.00", "S 1.56 2.66 1.49", "S 1.56 2.66 -1.49", "S 0.00 5.63 1.62", "S 0.00 5.63 -1.62", "Mo 3.18 3.64 0.00", "Mo -3.22 -1.85 0.00", "S -1.55 -2.67 1.55", "S -1.55 -2.67 -1.55", "Mo 0.00 -1.65 0.00", "S 1.55 -2.67 1.55", "S 1.55 -2.67 -1.55", "S -3.28 -0.07 1.62", "S -3.28 -0.07 -1.62"]}, "run_times": ["relaxation with r²SCAN+rVV10 in our DFT code (3 atoms): 6 s on 8 vCPUs (AMD EPYC).", "starting structures, relaxed by the learned potential PET-MAD-S 1.6 (81 atoms): 46 s on 4 vCPUs (AMD EPYC).", "r²SCAN+rVV10 relaxations in our DFT code, with searches for lower electronic states, 9 runs (81 to 82 atoms): 117 to 562 s each on 16 vCPUs (AMD EPYC).", "a search for resting places and paths, by the learned potential PET-MAD-S 1.6 (82 atoms): 658 s on 8 vCPUs (Intel Xeon).", "r²SCAN+rVV10 climbing elastic band in our DFT code, with a search for lower electronic states at its top, 2 runs (82 atoms): 1,233 to 1,619 s each on 16 vCPUs (AMD EPYC).", "single points in our DFT code, with searches for lower electronic states, by r²SCAN+rVV10, rev-vdW-DF2, RPBE, 5 runs (1 to 82 atoms): 74 to 2,128 s each on 16 vCPUs (AMD EPYC, AMD EPYC 9755).", "HSE06+rVV10 single point in our DFT code, started from r²SCAN+rVV10's, with searches for lower electronic states, 4 runs (1 to 82 atoms): 17 to 57 s each on one H200.", "single points in our DFT code, with searches for lower electronic states, by r²SCAN+rVV10 (81 atoms): 246 s on 16 vCPUs (AMD EPYC).", "r²SCAN+rVV10 relaxation of the solid metal in our DFT code (1 atoms): 17 s on 8 vCPUs (AMD EPYC)."]}